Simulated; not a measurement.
{"property": "core-level binding energies and their shifts (XPS)", "surface": "bare RuAl(110)", "species": "RuCp2 (bis(cyclopentadienyl)ruthenium), adsorbed whole. Its Ru is bonded to 2 Al and 2 Ru of the surface; 2 of its C are each bonded to 1 Ru of the surface; 2 of its C are each bonded to 1 Al and 1 Ru of the surface. Within the adsorbate 4 Ru–C bonds opened.", "structure_from": "r²SCAN+rVV10 in our DFT code relaxed it, after a search with a learned potential. It's the lowest structure found in which the adsorbate stays whole, but the search also met a lower product of a reaction. In that functional it lies at -1.87 eV from the clean slab and the free adsorbate.", "series": ["Core levels after adsorption of compounds of Ru on bare RuAl(110), changing the ligands", "Core levels after adsorption of the compounds MCp2 on bare RuAl(110), changing the central atom M", "Core levels after adsorption of RuCp2 on bare silicides and aluminides, changing the compound"], "slab": "The slab was cut from the bulk crystal, with 4 atomic layers. The lowest 2 are held at the bulk's places. Here its cell has 33 Ru, 32 Al, 10 C and 10 H in all, on 1.00 nm², which makes 1.00 of the added species per nm².", "definition": "A binding energy is the energy that takes one electron out of that atom's core shell, with the other electrons relaxed and the nuclei held, as in the main line of an X-ray photoelectron spectrum (XPS). It counts from the Fermi level. For a shift from a gas, the clean face's work function is added. A shift is this line less the other, so that a positive one is a higher binding energy. Its initial-state part is the change in the depth of the shell's Kohn–Sham level without a hole, and its final-state part is the rest, which is negative where the hole is better screened. Satellites, multiplets and vibrations are left out.", "method": "Plane-wave PAW DFT in VASP 6.6.1, in r²SCAN, RPBE and PBEsol, all on that one structure, with a cutoff of 450 eV, real-space projectors, Gaussian smearing of 0.15 eV, a Γ-centred 3×3 mesh, and the Coulomb kernel cut off across the vacuum. The PAW files are Ru, Al_GW, C and H. Each energy is the difference of two self-consistent total energies, with and without the hole (ΔSCF). The hole is spherical and has no spin, and the rest of the core is frozen. The runs have no spin. The electron goes to the Fermi level. Our own classical correction, for a charge and its mirror image with the calculated dipole, takes out the repulsion of the hole's periodic images. Charges are Bader's, from critic2, and count the hole's own. They're only a rough guide to a shift, since a hole makes its atom's basin swell, and the border between two atoms of one element moves easily. So a species' gain of Bader electrons overstates what the hole draws from the slab, most of all where its atom is bonded to the surface. A bond here is a distance within about 0.4 Å of the sum of two covalent radii.", "scale": "The calculation gives only differences, so each functional is made to match one measured line of each element, which no shift depends on: Ru 3d5/2 at 280 eV from the Fermi level in ruthenium (as given by the X-Ray Data Booklet); C 1s at 290.84 eV in CH4 gas (as given by Wang and Chong, 2025); Al 2p3/2 at 72.7 eV from the Fermi level in aluminium (as given by Preobrajenski et al., 2021).", "known_errors": "Our lab check was on faces of metals, clean and with atoms or small molecules. r²SCAN missed 19 measured shifts of the substrate's own top atoms by 0.07 eV on average, or 20% of their mean size (RPBE by 0.06 eV and PBEsol by 0.06 eV), and by 0.1 at most, and had the right sign in 15 of the 15 of 0.2 eV or more. It missed 34 binding energies by 0.20 eV on average, or 0.05% (RPBE by 0.26 eV and PBEsol by 0.27 eV), and by 0.7 at most. In a change of those from one species or surface to another it missed by 0.29 eV, or 23% of the changes' mean size. That met our own marks. It had no case like this one, with such a species on this sort of substrate, so these values' errors may be larger. A transition metal's own line in a compound is less sure: r²SCAN missed 6 measured shifts of Ti, Cr, Fe and Co between gases by 0.45 eV on average, or 18% (HSE06 by 0.30 eV). The scale of Ru and Al is set in a metallic crystal, and carries over to other materials less well. On such scales r²SCAN's binding energies of gases were off from measurements by -0.1 to +0.1 eV for Sn, -1.2 to -0.3 eV for Ti, -1.1 to -0.3 eV for Cr, +0.3 to +0.4 eV for Fe and +0.2 to +0.9 eV for Co (at most 0.3%), and no other element was tested. A distance between such a line and another element's has that error too, and shifts between like compounds should be surer. On the molecules by which we chose the PAW files, r²SCAN's shifts differed on average from those of all-electron PySCF, whose whole core relaxes, by 0.34 eV for Ru (5%; 3 molecules; 0.07 eV in the final-state part alone), 0.05 eV for C (1%; 10 molecules; 0.03 eV in the final-state part alone) and 0.15 eV for Al (6%; 6 molecules; 0.09 eV in the final-state part alone). In tests on Al, Cu or Ru, a line moved by 0.02 eV on average and 0.07 at most with the holes twice as far apart, at the same coverage (6 holes, in PBEsol); by 0.01 eV on average and 0.02 at most with a finer k-mesh (6 holes, in PBEsol); by 0.04 eV on average and 0.14 at most with a cutoff of 600 eV and exact projectors (6 holes, in r²SCAN). At the top of a tall species the holes' distance moved one by 0.11 eV. No thicker slab of a metal was tested. No shift of a surface species from a free molecule was checked against measurements, and such a one also has the error of the face's vacuum level. The lines are for this coverage, and include the field of the species in the other cells. In three PBEsol tests outside metals, a quarter of the coverage moved a line by 0.14 to 0.37 eV, or 14 to 27% of the species' change to the vacuum level. A line also depends on its structure: bonds 0.02 Å shorter moved one molecule's Hf 4f by 0.22 eV.", "doubts_on_the_structure": ["It counts as whole, but has 4 Ru–C bonds stretched by over 18%, and so has gone part of the way to a reaction."], "substrate": {"about": "Its own lines are of a hole in a supercell of 128 atoms of the bulk crystal, at the slab's calculated lattice. The scales' crystals have lattices of their own, so even a pure metal's line can differ a little from the one that sets its scale.", "binding_energy_eV": {"Ru 3d5/2": {"r²SCAN": 278.67, "RPBE": 278.71, "PBEsol": 278.68}, "Al 2p3/2": {"r²SCAN": 71.62, "RPBE": 71.71, "PBEsol": 71.67}}, "clean_face's_work_function_eV": {"r²SCAN": 4.75, "RPBE": 4.58, "PBEsol": 4.8}, "work_function_with_the_species_in_r²SCAN_eV": 3.55}, "lines": [{"line": "Ru 3d5/2", "atom": "Ru1", "which_is": "Ru in RuCp2, bonded to 6 C, and to 2 Ru and 2 Al of the surface", "atoms_like_it_with_itself": 1, "bond_lengths_ang": {"C": [2.14, 2.23, 2.26, 2.28, 2.3, 2.35], "surface Ru": [2.44, 3.23], "surface Al": [2.55, 2.6]}, "height_over_the_clean_face's_outermost_heavy_atom_ang": 1.9, "binding_energy_eV": {"r²SCAN": 279.7, "RPBE": 279.66, "PBEsol": 279.64}, "shifts": [{"from": "the substrate's own line", "eV": {"r²SCAN": 1.03, "RPBE": 0.96, "PBEsol": 0.96}, "initial-state_part_in_r²SCAN_eV": 1.16, "final-state_part_in_r²SCAN_eV": -0.13}, {"from": "free RuCp2's Ru bonded to 10 C", "eV": {"r²SCAN": -1.32, "RPBE": -1.41, "PBEsol": -1.27}, "initial-state_part_in_r²SCAN_eV": 1.83, "final-state_part_in_r²SCAN_eV": -3.15}], "in_r²SCAN": {"bader_charge_without_and_with_the_hole_e": [-0.15, -0.38], "species'_gain_of_bader_electrons_with_the_hole": 1.06, "correction_for_the_hole's_images_already_included_eV": 0.0}}, {"line": "C 1s", "atom": "C2", "which_is": "C in RuCp2, bonded to H and 2 C, and to Al and Ru of the surface", "atoms_like_it_with_itself": 2, "bond_lengths_ang": {"H": [1.09], "C": [1.45, 1.55], "surface Al": [2.19], "surface Ru": [2.29]}, "height_over_the_clean_face's_outermost_heavy_atom_ang": 1.8, "binding_energy_eV": {"r²SCAN": 284.4, "RPBE": 284.43, "PBEsol": 284.55}, "shifts": [{"from": "free RuCp2's C bonded to H, 2 C and Ru", "eV": {"r²SCAN": -0.94, "RPBE": -1.01, "PBEsol": -0.87}, "initial-state_part_in_r²SCAN_eV": 1.63, "final-state_part_in_r²SCAN_eV": -2.57}], "in_r²SCAN": {"bader_charge_without_and_with_the_hole_e": [-0.42, -1.22], "species'_gain_of_bader_electrons_with_the_hole": 0.84, "correction_for_the_hole's_images_already_included_eV": 0.0}}, {"line": "C 1s", "atom": "C3", "which_is": "C in RuCp2, bonded to H and 2 C, and to Ru of the surface", "atoms_like_it_with_itself": 2, "bond_lengths_ang": {"H": [1.09], "C": [1.45, 1.51], "surface Ru": [2.15]}, "height_over_the_clean_face's_outermost_heavy_atom_ang": 2.1, "binding_energy_eV": {"r²SCAN": 283.88, "RPBE": 283.93, "PBEsol": 284.05}, "shifts": [{"from": "free RuCp2's C bonded to H, 2 C and Ru", "eV": {"r²SCAN": -1.46, "RPBE": -1.51, "PBEsol": -1.37}, "initial-state_part_in_r²SCAN_eV": 1.17, "final-state_part_in_r²SCAN_eV": -2.63}], "in_r²SCAN": {"bader_charge_without_and_with_the_hole_e": [-0.12, -1.12], "species'_gain_of_bader_electrons_with_the_hole": 0.91, "correction_for_the_hole's_images_already_included_eV": 0.0}}, {"line": "C 1s", "atom": "C4", "which_is": "C in RuCp2, bonded to H, 2 C and Ru", "atoms_like_it_with_itself": 1, "bond_lengths_ang": {"H": [1.1], "C": [1.5, 1.51], "Ru": [2.14]}, "height_over_the_clean_face's_outermost_heavy_atom_ang": 2.5, "binding_energy_eV": {"r²SCAN": 283.85, "RPBE": 283.93, "PBEsol": 284.06}, "shifts": [{"from": "free RuCp2's C bonded to H, 2 C and Ru", "eV": {"r²SCAN": -1.49, "RPBE": -1.51, "PBEsol": -1.36}, "initial-state_part_in_r²SCAN_eV": 1.01, "final-state_part_in_r²SCAN_eV": -2.5}], "in_r²SCAN": {"bader_charge_without_and_with_the_hole_e": [-0.21, -1.08], "species'_gain_of_bader_electrons_with_the_hole": 0.89, "correction_for_the_hole's_images_already_included_eV": -0.01}}, {"line": "C 1s", "atom": "C5", "which_is": "C in RuCp2, bonded to H, 2 C and Ru", "atoms_like_it_with_itself": 5, "bond_lengths_ang": {"H": [1.08], "C": [1.42, 1.43], "Ru": [2.3]}, "height_over_the_clean_face's_outermost_heavy_atom_ang": 3.2, "binding_energy_eV": {"r²SCAN": 284.64, "RPBE": 284.6, "PBEsol": 284.69}, "shifts": [{"from": "free RuCp2's C bonded to H, 2 C and Ru", "eV": {"r²SCAN": -0.7, "RPBE": -0.84, "PBEsol": -0.73}, "initial-state_part_in_r²SCAN_eV": 1.67, "final-state_part_in_r²SCAN_eV": -2.37}], "in_r²SCAN": {"bader_charge_without_and_with_the_hole_e": [-0.12, -1.25], "species'_gain_of_bader_electrons_with_the_hole": 0.83, "range_of_the_like_atoms'_initial-state_shifts_from_this_one_eV": [-0.23, 0.22], "correction_for_the_hole's_images_already_included_eV": -0.02}}, {"line": "Ru 3d5/2", "atom": "Ru6", "which_is": "surface Ru bonded to 6 Al and 4 Ru, and to 2 C of the species", "atoms_like_it_with_itself": 2, "bond_lengths_ang": {"Al": [2.54, 2.61, 2.63, 2.64, 2.7, 2.72], "Ru": [2.93, 3.05, 3.11, 3.16], "species C": [2.16, 2.29]}, "height_over_the_clean_face's_outermost_heavy_atom_ang": 0.2, "binding_energy_eV": {"r²SCAN": 278.97, "RPBE": 278.98, "PBEsol": 278.96}, "shifts": [{"from": "the substrate's own line", "eV": {"r²SCAN": 0.3, "RPBE": 0.28, "PBEsol": 0.27}, "initial-state_part_in_r²SCAN_eV": 0.33, "final-state_part_in_r²SCAN_eV": -0.03}], "in_r²SCAN": {"bader_charge_without_and_with_the_hole_e": [-1.2, -1.15], "correction_for_the_hole's_images_already_included_eV": 0.0}}, {"line": "Al 2p3/2", "atom": "Al7", "which_is": "surface Al bonded to 6 Ru and 3 Al, and to 2 C of the species", "atoms_like_it_with_itself": 1, "bond_lengths_ang": {"Ru": [2.43, 2.47, 2.54, 2.54, 2.57, 2.58], "Al": [2.84, 2.84, 2.92], "species C": [2.19, 2.2]}, "height_over_the_clean_face's_outermost_heavy_atom_ang": -0.2, "binding_energy_eV": {"r²SCAN": 72.01, "RPBE": 72.07, "PBEsol": 72.03}, "shifts": [{"from": "the substrate's own line", "eV": {"r²SCAN": 0.39, "RPBE": 0.36, "PBEsol": 0.36}, "initial-state_part_in_r²SCAN_eV": 0.41, "final-state_part_in_r²SCAN_eV": -0.02}], "in_r²SCAN": {"bader_charge_without_and_with_the_hole_e": [2.06, 0.82], "correction_for_the_hole's_images_already_included_eV": 0.0}}, {"line": "Ru 3d5/2", "atom": "Ru8", "which_is": "surface Ru bonded to 6 Al and 4 Ru, and to Ru of the species", "atoms_like_it_with_itself": 1, "bond_lengths_ang": {"Al": [2.5, 2.53, 2.57, 2.58, 2.6, 2.6], "Ru": [3.03, 3.03, 3.03, 3.08], "species Ru": [3.23]}, "height_over_the_clean_face's_outermost_heavy_atom_ang": 0.1, "binding_energy_eV": {"r²SCAN": 278.56, "RPBE": 278.58, "PBEsol": 278.58}, "shifts": [{"from": "the substrate's own line", "eV": {"r²SCAN": -0.11, "RPBE": -0.13, "PBEsol": -0.11}, "initial-state_part_in_r²SCAN_eV": -0.02, "final-state_part_in_r²SCAN_eV": -0.09}], "in_r²SCAN": {"bader_charge_without_and_with_the_hole_e": [-1.73, -1.55], "correction_for_the_hole's_images_already_included_eV": 0.0}}, {"line": "Ru 3d5/2", "atom": "Ru9", "which_is": "surface Ru bonded to 6 Al and 4 Ru, and to Ru of the species", "atoms_like_it_with_itself": 1, "bond_lengths_ang": {"Al": [2.55, 2.58, 2.59, 2.61, 2.61, 2.66], "Ru": [2.85, 2.96, 3.04, 3.11], "species Ru": [2.44]}, "height_over_the_clean_face's_outermost_heavy_atom_ang": 0.0, "binding_energy_eV": {"r²SCAN": 278.83, "RPBE": 278.87, "PBEsol": 278.87}, "shifts": [{"from": "the substrate's own line", "eV": {"r²SCAN": 0.17, "RPBE": 0.16, "PBEsol": 0.18}, "initial-state_part_in_r²SCAN_eV": 0.36, "final-state_part_in_r²SCAN_eV": -0.19}], "in_r²SCAN": {"bader_charge_without_and_with_the_hole_e": [-1.57, -1.47], "correction_for_the_hole's_images_already_included_eV": 0.0}}, {"line": "Al 2p3/2", "atom": "Al10", "which_is": "surface Al bonded to 6 Ru and 2 Al, and to Ru of the species", "atoms_like_it_with_itself": 2, "bond_lengths_ang": {"Ru": [2.5, 2.5, 2.54, 2.57, 2.63, 2.66], "Al": [2.85, 2.89], "species Ru": [2.55]}, "height_over_the_clean_face's_outermost_heavy_atom_ang": -0.1, "binding_energy_eV": {"r²SCAN": 71.71, "RPBE": 71.81, "PBEsol": 71.79}, "shifts": [{"from": "the substrate's own line", "eV": {"r²SCAN": 0.09, "RPBE": 0.11, "PBEsol": 0.12}, "initial-state_part_in_r²SCAN_eV": 0.23, "final-state_part_in_r²SCAN_eV": -0.14}], "in_r²SCAN": {"bader_charge_without_and_with_the_hole_e": [1.89, 0.45], "range_of_the_like_atoms'_initial-state_shifts_from_this_one_eV": [0.0, 0.19], "correction_for_the_hole's_images_already_included_eV": 0.0}}], "agreement_of_the_functionals": {"shifts_whose_sign_they_agree_on": 10, "shifts_whose_sign_they_disagree_on": 0, "other_shifts_within_0.1_eV_of_zero_in_one_or_more": 1, "their_mean_span": "0.08 eV, or 11% of the shifts' mean size"}, "clean_face's_top_atoms'_binding_energies_in_r²SCAN_eV": ["Ru bonded to 6 Al and 4 Ru, 0.0 Å deep: 278.53", "Al bonded to 6 Ru and 4 Al, 0.0 Å deep: 71.71", "Al bonded to 8 Ru and 6 Al, 2.1 Å deep: 71.68", "Ru bonded to 8 Al and 6 Ru, 2.1 Å deep: 278.81"], "structure": {"about": "In Å, with z along the outward normal. The atoms with lines are numbered, and the rest of the species and the slab's nearest atoms follow.", "cell_ang": [[11.907, 0.0, 0.0], [-5.954, 8.42, 0.0], [0.0, 0.0, 21.0]], "atoms": ["Ru1 0.00 0.00 0.00", "C2 4.20 -0.21 -0.13", "C3 2.80 1.74 0.14", "C4 2.00 0.52 0.56", "C5 -1.05 -1.59 1.30", "Ru6 3.17 -1.48 -1.73", "Al7 4.67 0.53 -2.13", "Ru8 0.10 2.63 -1.87", "Ru9 0.06 -1.53 -1.90", "Al10 -1.44 0.66 -2.00", "C 2.88 -0.66 0.25", "C 4.17 1.34 -0.15", "H 1.85 0.60 1.64", "H 2.74 -1.56 0.84", "H 5.09 -0.67 0.31", "H 5.02 1.83 0.34", "H 2.60 2.65 0.70", "C -2.09 -0.86 0.67", "C -1.94 0.52 1.06", "C -0.88 0.61 1.99", "C -0.30 -0.68 2.11", "H -2.98 -1.28 0.17", "H -2.59 1.33 0.76", "H -0.54 1.52 2.47", "H 0.54 -0.96 2.73", "H -0.88 -2.65 1.20", "Ru -2.78 -1.59 -1.88", "Ru 3.18 2.56 -1.81", "Ru 6.11 0.51 -4.08", "Ru 3.10 0.53 -4.03", "Ru -2.84 0.54 -4.06", "Al 1.59 0.59 -1.97", "Ru -2.93 2.71 -1.98", "Al 1.58 -3.58 -1.94", "Ru 0.12 0.51 -4.03", "Ru 6.09 -1.61 -1.95", "Al -1.37 4.74 -1.95", "Al -1.37 -1.59 -4.04", "Al -1.33 2.65 -4.03", "Ru 6.14 2.65 -1.93", "Al -1.33 -3.71 -1.99", "Al 1.61 2.64 -3.99", "Al 1.65 4.72 -1.95", "Al 1.64 -1.58 -3.98", "Al 4.59 -1.58 -4.03", "Al 4.62 2.63 -4.04", "Al -4.32 0.49 -2.00", "Ru 0.14 4.75 -4.03", "Ru 0.15 -3.68 -4.05", "Ru 3.10 -3.67 -4.01"]}, "run_times": ["the ground state of a slab in VASP, in PBEsol and then RPBE and then r²SCAN (85 atoms): 1,163 s on 16 vCPUs (AMD EPYC).", "a core hole of a slab in VASP, in PBEsol and then RPBE and then r²SCAN, 10 runs (85 atoms): 768 to 1,733 s each on 16 vCPUs (AMD EPYC, Intel Xeon)."]}